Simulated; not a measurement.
{"formula": "GdBiO3", "space_group": "R-3", "property": "effective masses", "method": {"name": "r²SCAN without spin–orbit coupling or phonons, as the bare bands' conductivity masses, averaged over each edge's carriers at 300 K", "program": "The DFT code and BoltzTraP2 26.3.1", "known_error": "We have no test on magnets, whose masses depend strongly on the functional."}, "notes": ["A carrier's mass is the harmonic mean over directions.", "The distance to the next band is the least at one k-point, among the states within 0.1 eV of the edge.", "Spin–orbit coupling on its heavy atoms can change the masses markedly.", "The moments are held in their order, which a real crystal may have lost at 300 K. Another order, even of nearly the same energy, can halve or double a heavy mass.", "Coordinates of k are in the reciprocal axes of the conventional cell.", "The remaining notes are on the crystal's structure and ground state.", "With spin–orbit coupling a gap in r²SCAN is usually too narrow, so it needn't be nearer the real one than the gap without.", "r²SCAN can choose the wrong magnetic order, or give one to a crystal that really has none."], "structure": {"cell": {"a": 6.103, "c": 14.778}, "sites": [["Gd", "6c", 0, 0, 0.1365], ["Bi", "6c", 0, 0, 0.3562], ["O", "18f", 0.0405, 0.2867, 0.7454]], "relaxed_in": "r²SCAN", "starting_structure": "a calculated one from the Alexandria database"}, "values": {"electron_mass_mₑ": 0.75, "electron_masses_by_direction_mₑ": {"in the ab plane": 1.4, "along c": 0.4}, "electron_density_of_states_mass_mₑ": 0.89, "effective_density_of_conduction_states_at_300_K_per_cm3": 2.1e+19, "conduction_bottom_at": "zone-boundary point k = (0, 0, 1.5)", "distance_to_the_next_conduction_band_of_its_spin_eV": 1.01, "hole_mass_mₑ": 2.7, "hole_masses_by_direction_mₑ": {"in the ab plane": 1.9, "along c": 21}, "hole_density_of_states_mass_mₑ": 3.8, "effective_density_of_valence_states_at_300_K_per_cm3": 1.8e+20, "valence_top_at": "zone-boundary point k = (0, 0, 1.5)", "distance_to_the_next_valence_band_of_its_spin_eV": 0.09}, "ground_state": {"method": "r²SCAN", "program": "dft", "energy_above_hull_meV_per_atom": 81, "magnetic_order": "antiferromagnetic"}, "notes_on_the_results": {"notes": ["The remaining notes are on the crystal's structure and ground state.", "Without spin–orbit coupling, a wide gap in r²SCAN of an oxide of Bi is typically within about 10% of the measured edge of absorption."]}, "run_times": {"this_property": ["r²SCAN single point with band energies, 6 runs (10 atoms, 6×6×6 k-mesh, spin-polarised): from 14 s (bands at 60 k-points) to 37 s (bands at 320 k-points) on 16 vCPUs (AMD EPYC), summing to 2.6 min.", "r²SCAN single point with band energies (10 atoms, 6×6×6 k-mesh, bands at 1 k-point, spin-polarised): 25 s on 4 vCPUs (AMD EPYC).", "BoltzTraP2, band interpolation and Boltzmann transport (10 atoms, 6 bands, 618 irreducible k-points): 39 s on 4 vCPUs (AMD EPYC).", "Together these used 46 vCPU-minutes."]}}